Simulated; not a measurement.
{"formula": "CsLiP2O6", "space_group": "Fdd2", "property": "refractive index and optical absorption", "method": {"name": "r²SCAN by independent particles, moved to HSE06's gap, without excitons, local fields, phonons or spin–orbit coupling", "program": "dft", "known_error": "In our tests on 54 crystals with direct gaps over 1.2 eV, it missed the refractive index measured below the gap by 3% on average, while Abbe numbers were about a quarter too high, and absorption near the edge was often only half the measured."}, "notes": ["The onsets share the error of HSE06's gap. In our tests on 19 crystals other than halides to which it gave over 6 eV, HSE06 missed the measured gap, mostly an edge of absorption, by 0.65 eV on average, and was usually too narrow.", "The remaining notes are on the crystal's structure and ground state.", "The gap in r²SCAN is typically 20 to 30% too narrow, by our tests."], "structure": {"cell": {"a": 18.998, "b": 19.505, "c": 13.185}, "sites": [["Cs", "16b", 0.0014, 0.1281, 0], ["Cs", "16b", 0.1239, 0.2706, 0.7704], ["Li", "16b", 0.0199, 0.0942, 0.2793], ["Li", "16b", 0.1027, 0.0127, 0.8045], ["P", "16b", 0.0096, 0.3413, 0.0013], ["P", "16b", 0.0207, 0.387, 0.2182], ["P", "16b", 0.0792, 0.2469, 0.2548], ["P", "16b", 0.1194, 0.4738, 0.7213], ["O", "16b", 0.0113, 0.3881, 0.9128], ["O", "16b", 0.0199, 0.3059, 0.2408], ["O", "16b", 0.0276, 0.39, 0.0964], ["O", "16b", 0.0436, 0.1817, 0.2285], ["O", "16b", 0.0501, 0.0874, 0.7477], ["O", "16b", 0.0536, 0.2784, 0.003], ["O", "16b", 0.0626, 0.426, 0.6894], ["O", "16b", 0.0707, 0.1794, 0.529], ["O", "16b", 0.0847, 0.4201, 0.2603], ["O", "16b", 0.0877, 0.2539, 0.3761], ["O", "16b", 0.1015, 0.0332, 0.2871], ["O", "16b", 0.1041, 0.016, 0.9532]], "relaxed_in": "r²SCAN", "starting_structure": "a measured one from the Crystallography Open Database"}, "values": {"refractive_index_at_long_wavelengths": 1.55, "electronic_permittivity": 2.41, "refractive_index_at_589_nm": 1.56, "refractive_index_at_589_nm_by_polarisation": {"along a": 1.57, "along b": 1.57, "along c": 1.56}, "birefringence_at_long_wavelengths": 0.01, "birefringence_at_589_nm": 0.01, "abbe_number": 80, "onset_of_direct_absorption_at_1_per_μm_eV": 8.16, "onset_above_band_gap_eV": 0.88, "onset_of_direct_absorption_at_10_per_μm_eV": 9.14, "direct_absorption_at_589_nm_per_μm": 0, "efficiency_of_an_ideal_solar_cell_0.5_μm_thick_by_direct_absorption_percent": 0.0}, "ground_state": {"method": "r²SCAN", "program": "dft", "energy_above_hull_meV_per_atom": 0, "magnetic_order": "none"}, "notes_on_the_results": {"notes": ["Every transition is moved up by 1.10 eV, which makes the least direct gap 7.29 eV, as in HSE06. That is also its band gap.", "The transition across r²SCAN's least direct gap, at Γ, is weak: its Kane energy 2|p|²/m is 0.12 eV, as a mean over polarisations (0.00 along a, 0.36 along b and 0.00 along c). That is summed over the 2 transitions within about 0.03 eV of the lowest. The first transition at that point whose mean Kane energy is 1 eV or more lies 1.50 eV higher.", "Direct absorption that is under 1 per μm, but can still matter in a thick piece, begins at the least direct gap of 7.29 eV.", "Some polarisation reaches 1 per μm at 7.91 eV, and at 8.26 eV all of them do, a spread of 0.35 eV. By axis, it is first reached at 7.91 eV along a, 8.26 eV along b and 8.20 eV along c.", "Up to 14 eV, the mean ε₂, smoothed by 0.1 eV, has a peak of 2.7 at 10.7 eV."]}, "run_times": {"this_property": ["HSE06 single point with band energies (80 atoms, 4 k-points, bands at 4 k-points): 89 s on 32 vCPUs (AMD EPYC).", "r²SCAN single point with independent-particle optics (80 atoms, 16 k-points, 8-point k-mesh for the optics, 502 bands, k·p interpolation between the k-points): 1.8 min on 16 vCPUs (AMD EPYC).", "r²SCAN single point with independent-particle optics (80 atoms, 16 k-points, 1 k-point for the optics, 170 empty bands): 76 s on 16 vCPUs (AMD EPYC).", "Together these used 97 vCPU-minutes."]}}